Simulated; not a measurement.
{"material": "amorphous SiO₂/largely crystalline HfO₂ with an oxide layer of 75% Gd and 25% Ra", "family": "dipole layers between amorphous silica and largely crystalline hafnia", "design": {"dopant": "Gd", "codopant": "Ra", "share": 25}, "added_cations_1e14_per_cm2": {"Gd": 5.44, "Ra": 1.81}, "method": "Learned potentials made this structure. NEP89 quenched the two films, and PET-MAD relaxed them, and then, with every mass set to 25 u, melted the middle of the stack at 5000 K, held it at 3200 K for 4.5 ps, cooled it to 1400 K in 9 ps and then to 100 K, and relaxed it. r²SCAN in VASP at 420 eV (PAW, Γ point, dipole correction) then relaxed it for up to 12 steps, towards 0.12 eV/Å. Atoms tagged 0 stayed where the potentials put them, and those tagged 2 moved as one body. A threshold shift is the vacuum step of a blank, which is the same stack with a layer of HfO₂, less this stack's. The learned potential is poor for open 4f shells, so it melted Y in place of Gd, and only the DFT relaxation tells the two apart. There Gd is trivalent, with its 4f electrons held in the core, so their levels are left out of the gap. Our DFT code has no PAW file of Eu, Gd or Yb with 4f in the core, so VASP calculated these cells. The undoped ones are our DFT code's.", "check_against_measurements": "This method missed its check: for six elements, differences between mean shifts were 0.32 V off, where 0.25 was allowed and predicting no change gives 0.44. That supports a large change's direction, and not its size. The other quantities are unchecked. Measured with Gd alone, in other stacks: about −0.35 V from a cap of unknown dose, though +0.11 V without the gate's silicon overlayer (Caraveo-Frescas et al., Applied Physics Letters, 2012). No measured shift was compared for Ra.", "limits": "There is no silicon channel, gate metal or fixed charge, and the layer was put at the interface by hand. The potentials have no explicit long-range electrostatics. PET-MAD's energies favour large dipoles more than r²SCAN's do, so it probably exaggerates differences between layers. The slab's free faces can set its gap. The melt's height is fixed by an assumed volume for each oxide, which the added thickness mostly repeats.", "note": "This is one small glass. Its step scatters from glass to glass by 0.6 to 1.2 V, depending on the layer, so only the mean of many is a prediction. A state's shares are of its weight inside VASP's PAW spheres, and another division would give other shares.", "zero_of_the_shifts": "The blank only adds HfO₂ to HfO₂, which should shift nothing, yet its vacuum step lies 0.26 ± 0.05 V from that of the stack with no layer, for an unknown cause. So the zero of these shifts is unsure by about that much, and those from the blank were mostly more negative than the measured ones.", "threshold_shift_of_all_cells_V": {"mean": -0.665, "standard_error": 0.073, "cells": 128, "mean_from_the_stack_with_no_layer": -0.4}, "r2SCAN": {"vacuum_step_hafnia_less_silica_eV": 0.015, "slab_gap_eV": 3.786, "highest_filled_state_shares": {"O": 0.92, "Si": 0.0, "Hf": 0.08, "Ra": 0.0, "Gd": 0.0}, "lowest_empty_state_shares": {"O": 0.39, "Si": 0.12, "Hf": 0.02, "Ra": 0.02, "Gd": 0.45}, "threshold_shift_V": -1.633, "largest_force_left_eV_per_angstrom": 0.339, "dopants": {"Gd": {"effective_coordination_number": 4.81, "oxygen_bond_angstrom": 2.237, "share_of_its_oxygens_on_Si": 0.46, "share_of_its_oxygens_on_Hf": 0.58}, "Ra": {"effective_coordination_number": 6.05, "oxygen_bond_angstrom": 2.789, "share_of_its_oxygens_on_Si": 0.29, "share_of_its_oxygens_on_Hf": 0.71}}, "Si_O_Si_bridges": 42, "oxygens_on_one_Si": 12, "O_O_bonds": 0}, "structure_from_the_learned_potentials": {"cell_angstrom": [10.5, 10.5, 30.0], "elements": "O O O O Si O Si O O O O O Si O O Si Si Si O Si Si O O O Si O Si O O Si O O O Si O O O O O Si Si O O Si O O O O O Si Si O O O O O O Si Si O Si O O O Si Si O O Si O O Si O O Hf Hf O O O O O O O O O Hf Hf O Hf O Hf Hf Hf Hf O O Hf O Hf O O O O O O O O Hf Hf O Hf Hf Hf O O O Hf O O O O O O Hf O Hf O O O O O O Hf Hf O O O Hf O O O O Hf Hf O O O O O O O Ra O Ra O Gd Gd O Gd O Gd Gd Gd", "tags": "1011000011011110101110010000111011011111000100010111010000001110010100101121121211222112121112222122121112122222112222212112111112122121111222121111111111111111111", "positions_angstrom": [[2.267, 6.988, 10.66], [8.443, 6.073, 8.04], [8.192, 8.019, 12.51], [8.906, 0.471, 12.006], [9.724, 2.888, 8.521], [2.887, 0.908, 8.226], [4.263, 3.494, 7.194], [10.034, 6.24, 6.03], [0.784, 9.107, 10.38], [2.429, 8.877, 12.475], [4.219, 4.968, 6.527], [2.722, 0.984, 12.726], [3.473, 1.818, 9.411], [4.72, 6.325, 10.871], [8.79, 5.484, 12.669], [7.697, 0.242, 6.051], [7.733, 4.437, 11.959], [8.454, 5.959, 6.407], [6.305, 4.422, 12.665], [1.989, 2.305, 12.011], [6.288, 7.024, 17.371], [3.634, 6.554, 8.388], [2.22, 6.694, 6.224], [8.388, 2.964, 12.148], [1.938, 1.7, 7.139], [7.77, 4.581, 5.816], [6.352, 8.117, 6.311], [4.83, 7.526, 6.166], [7.689, 4.786, 10.345], [5.006, 9.888, 10.414], [4.586, 1.39, 16.552], [3.028, 2.708, 6.438], [8.907, 8.907, 9.241], [8.887, 5.487, 9.479], [8.655, 2.882, 7.334], [9.362, 1.969, 9.837], [6.584, 0.007, 14.739], [6.344, 8.478, 16.709], [4.09, 8.734, 9.804], [3.426, 10.02, 12.952], [7.491, 9.409, 8.694], [9.236, 10.458, 5.607], [0.541, 7.594, 8.125], [9.408, 1.884, 11.481], [6.641, 9.567, 5.579], [3.904, 3.24, 8.786], [10.012, 4.357, 9.156], [6.601, 9.725, 10.097], [6.643, 8.289, 7.893], [3.734, 7.103, 9.909], [9.256, 6.926, 12.057], [0.289, 7.396, 12.445], [7.672, 0.173, 7.685], [3.43, 5.521, 16.91], [0.144, 10.117, 7.892], [0.609, 8.67, 5.724], [5.844, 3.1, 7.023], [0.024, 8.908, 8.973], [0.727, 7.261, 6.524], [7.322, 1.73, 5.499], [4.444, 5.466, 15.646], [2.348, 2.214, 10.466], [2.779, 3.467, 12.812], [1.306, 0.767, 5.967], [0.179, 10.134, 6.262], [1.403, 8.074, 11.488], [0.671, 2.4, 7.94], [5.925, 5.846, 16.31], [3.73, 6.478, 6.791], [7.495, 7.1, 5.765], [4.64, 0.918, 10.07], [7.357, 3.101, 6.405], [7.554, 8.807, 20.142], [2.449, 1.877, 20.594], [7.471, 7.135, 24.073], [6.525, 3.635, 20.346], [4.006, 6.393, 14.414], [8.619, 1.886, 24.501], [2.384, 5.265, 20.466], [8.945, 3.637, 22.688], [10.347, 1.831, 20.84], [0.116, 0.431, 18.622], [3.368, 5.382, 24.498], [0.971, 3.633, 22.495], [0.932, 8.885, 24.454], [3.915, 1.84, 19.137], [0.779, 3.303, 17.093], [8.62, 8.884, 24.501], [9.087, 1.903, 19.097], [6.219, 3.638, 22.488], [5.158, 10.035, 16.092], [6.609, 0.115, 20.268], [3.807, 8.912, 19.141], [7.471, 3.636, 24.074], [3.374, 8.889, 24.497], [6.178, 8.887, 24.442], [4.81, 8.888, 22.968], [0.111, 7.064, 18.662], [10.062, 8.886, 22.979], [3.374, 1.886, 24.497], [5.074, 8.772, 20.792], [3.69, 3.636, 22.68], [2.697, 7.127, 18.861], [7.824, 3.562, 18.701], [10.426, 8.902, 20.833], [3.695, 7.136, 22.688], [2.509, 3.435, 18.524], [4.81, 1.888, 22.967], [7.474, 0.134, 24.074], [0.93, 1.887, 24.456], [10.062, 1.887, 22.98], [2.224, 3.634, 24.078], [1.14, 0.1, 20.378], [9.563, 2.313, 16.965], [8.943, 7.139, 22.683], [6.174, 5.386, 24.445], [2.224, 7.136, 24.079], [6.221, 7.134, 22.486], [0.973, 7.138, 22.494], [5.083, 3.607, 18.822], [3.694, 0.138, 22.681], [10.4, 5.44, 20.875], [7.651, 1.9, 20.656], [2.228, 0.135, 24.079], [0.709, 8.759, 16.242], [6.511, 7.144, 20.439], [7.579, 5.431, 20.567], [10.483, 3.571, 18.973], [5.11, 1.882, 20.768], [0.926, 5.39, 24.446], [5.237, 7.047, 18.665], [8.616, 5.388, 24.497], [4.808, 5.385, 22.97], [3.786, 5.268, 19.053], [6.178, 1.888, 24.441], [2.642, 0.17, 18.796], [2.392, 8.928, 20.568], [1.309, 3.56, 20.474], [1.77, 1.998, 15.868], [8.947, 0.136, 22.688], [0.972, 0.135, 22.498], [6.222, 0.135, 22.488], [1.158, 7.203, 20.391], [10.058, 5.389, 22.973], [4.874, 9.869, 12.096], [3.571, 9.013, 17.005], [5.138, 0.063, 18.848], [7.666, 6.698, 18.113], [0.391, 5.096, 16.567], [0.394, 2.244, 12.111], [9.453, 6.657, 10.439], [8.962, 9.037, 17.609], [7.702, 0.571, 18.524], [7.147, 2.932, 16.114], [5.034, 5.413, 20.743], [4.331, 5.17, 12.631], [7.31, 9.878, 12.751], [4.65, 3.971, 15.029], [3.513, 2.177, 14.729], [3.75, 10.183, 14.524], [1.791, 10.424, 16.794], [9.178, 5.38, 19.044], [1.563, 6.921, 16.908]]}, "structure_after_r2SCAN": {"cell_angstrom": [10.5, 10.5, 30.0], "elements": "O O O O Si O Si O O O O O Si O O Si Si Si O Si Si O O O Si O Si O O Si O O O Si O O O O O Si Si O O Si O O O O O Si Si O O O O O O Si Si O Si O O O Si Si O O Si O O Si O O Hf Hf O O O O O O O O O Hf Hf O Hf O Hf Hf Hf Hf O O Hf O Hf O O O O O O O O Hf Hf O Hf Hf Hf O O O Hf O O O O O O Hf O Hf O O O O O O Hf Hf O O O Hf O O O O Hf Hf O O O O O O O Ra O Ra O Gd Gd O Gd O Gd Gd Gd", "tags": "1011000011011110101110010000111011011111000100010111010000001110010100101121121211222112121112222122121112122222112222212112111112122121111222121111111111111111111", "positions_angstrom": [[2.309, 6.944, 10.628], [8.443, 6.073, 8.04], [8.234, 7.983, 12.576], [8.908, 0.371, 11.917], [9.724, 2.888, 8.521], [2.887, 0.908, 8.226], [4.263, 3.494, 7.194], [10.034, 6.24, 6.03], [0.791, 9.051, 10.383], [2.438, 8.758, 12.48], [4.219, 4.968, 6.527], [2.774, 0.848, 12.608], [3.465, 1.817, 9.415], [4.844, 6.531, 10.841], [8.735, 5.414, 12.588], [7.697, 0.242, 6.051], [7.724, 4.344, 11.848], [8.454, 5.959, 6.407], [6.24, 4.295, 12.393], [1.987, 2.185, 12.003], [6.628, 6.904, 16.947], [3.634, 6.554, 8.388], [2.22, 6.694, 6.224], [8.413, 2.899, 12.09], [1.938, 1.7, 7.139], [7.77, 4.581, 5.816], [6.352, 8.117, 6.311], [4.83, 7.526, 6.166], [7.69, 4.709, 10.242], [4.997, 9.896, 10.379], [4.502, 1.277, 16.547], [3.028, 2.708, 6.438], [8.908, 8.904, 9.222], [8.884, 5.48, 9.463], [8.655, 2.882, 7.334], [9.376, 1.935, 9.804], [6.503, 0.282, 14.639], [6.67, 8.344, 16.223], [4.029, 8.813, 9.705], [3.449, 9.896, 12.939], [7.491, 9.409, 8.694], [9.236, 10.458, 5.607], [0.541, 7.594, 8.125], [9.415, 1.801, 11.445], [6.641, 9.567, 5.579], [3.904, 3.24, 8.786], [10.012, 4.357, 9.156], [6.589, 9.728, 10.06], [6.643, 8.289, 7.893], [3.767, 7.17, 9.875], [9.241, 6.869, 12.056], [0.302, 7.273, 12.402], [7.672, 0.173, 7.685], [3.782, 5.293, 16.674], [0.144, 10.117, 7.892], [0.609, 8.67, 5.724], [5.844, 3.1, 7.023], [0.024, 8.908, 8.973], [0.727, 7.261, 6.524], [7.322, 1.73, 5.499], [4.72, 5.319, 15.374], [2.299, 2.157, 10.432], [2.812, 3.358, 12.728], [1.306, 0.767, 5.967], [0.179, 10.134, 6.262], [1.411, 7.993, 11.479], [0.671, 2.4, 7.94], [6.222, 5.741, 15.887], [3.73, 6.478, 6.791], [7.495, 7.1, 5.765], [4.655, 0.942, 10.067], [7.357, 3.101, 6.405], [7.908, 8.629, 19.734], [2.81, 1.685, 20.201], [7.869, 6.93, 23.648], [6.914, 3.439, 19.932], [4.053, 6.284, 14.261], [9.017, 1.681, 24.076], [2.746, 5.024, 20.117], [9.343, 3.432, 22.263], [10.719, 1.628, 20.435], [0.509, 0.288, 18.216], [3.767, 5.177, 24.074], [1.369, 3.428, 22.07], [1.33, 8.68, 24.029], [4.226, 1.659, 18.689], [1.086, 3.17, 16.692], [9.018, 8.679, 24.076], [9.458, 1.719, 18.688], [6.618, 3.433, 22.064], [5.395, 9.952, 16.173], [6.982, -0.056, 19.836], [4.133, 8.662, 18.848], [7.87, 3.43, 23.65], [3.773, 8.684, 24.073], [6.577, 8.682, 24.018], [5.209, 8.683, 22.543], [0.515, 6.93, 18.243], [10.461, 8.681, 22.554], [3.772, 1.681, 24.072], [5.454, 8.599, 20.407], [4.088, 3.43, 22.255], [3.077, 6.909, 18.564], [8.189, 3.371, 18.334], [10.788, 8.714, 20.417], [4.093, 6.931, 22.263], [2.85, 3.224, 18.155], [5.208, 1.682, 22.543], [7.872, -0.071, 23.65], [1.328, 1.682, 24.031], [10.46, 1.682, 22.555], [2.622, 3.429, 23.653], [1.509, -0.103, 19.992], [9.891, 2.184, 16.569], [9.342, 6.934, 22.258], [6.572, 5.181, 24.02], [2.622, 6.93, 23.654], [6.619, 6.929, 22.062], [1.371, 6.933, 22.069], [5.441, 3.42, 18.465], [4.092, -0.067, 22.256], [10.762, 5.268, 20.456], [8.04, 1.702, 20.261], [2.627, -0.07, 23.655], [1.073, 8.635, 15.819], [6.889, 6.963, 20.034], [7.939, 5.26, 20.121], [10.835, 3.378, 18.579], [5.507, 1.578, 20.278], [1.325, 5.185, 24.022], [5.612, 6.906, 18.266], [9.015, 5.183, 24.073], [5.206, 5.18, 22.545], [4.139, 5.055, 18.732], [6.576, 1.683, 24.017], [3.033, -0.081, 18.512], [2.738, 8.707, 20.261], [1.668, 3.334, 20.063], [2.018, 1.895, 15.446], [9.345, -0.07, 22.264], [1.371, -0.07, 22.074], [6.62, -0.07, 22.063], [1.51, 7.007, 19.997], [10.456, 5.184, 22.549], [4.877, 9.777, 12.039], [3.871, 8.755, 16.722], [5.566, -0.295, 18.291], [8.021, 6.543, 17.632], [0.721, 4.969, 16.184], [0.392, 2.106, 12.108], [9.396, 6.66, 10.425], [9.323, 8.852, 17.213], [8.036, 0.432, 18.104], [7.457, 2.813, 15.818], [5.42, 5.244, 20.349], [4.283, 5.118, 12.433], [7.28, 9.862, 12.77], [4.937, 3.867, 14.7], [3.884, 2.022, 14.502], [3.855, 10.068, 14.473], [2.093, 10.333, 16.454], [9.557, 5.231, 18.579], [1.974, 6.804, 16.496]]}, "run_times": ["melt and quench of 2 cells with the learned potential PET-MAD, 64 runs (163 atoms): 2,218 to 5,334 s each on 4 vCPUs (AMD EPYC, Intel Xeon).", "r²SCAN relaxation in VASP, 128 runs (163 atoms): 1,166 to 4,806 s each on 16 vCPUs (AMD EPYC, Intel Xeon).", "HSE06 single point in VASP, 4 runs (163 atoms): 1,309 to 2,585 s each on 16 vCPUs (AMD EPYC, Intel Xeon)."]}